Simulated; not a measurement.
{"formula": "Y4Ni3Ir", "space_group": "Pmm2", "property": "relaxed structure and formation energy", "method": {"name": "r²SCAN", "program": "dft", "known_error": "On alloys and other crystals with few anions or none in our tests, it missed measured formation enthalpies by 0.05 eV per atom and volumes by 1.5% on average. Its competing phases and elements may have used any of our builds. Put on one zero, their energies agreed within 0.13 meV per atom in nine of ten, but about one magnetic run in fifty ended in another state."}, "notes": ["A learned potential took the relaxation's first steps, and DFT finished it. No distortion of lower symmetry was looked for, except any that an order of spins or orbitals brings, so the crystal may be unstable against one.", "The values with spin–orbit coupling rest on a further run, with no atom moved. All the others leave it out.", "The hull is built from a list of measured and predicted phases of these elements, in the same method. Most of those were relaxed by a learned potential and then loosely by DFT, which in a few left the potential's cell as it was.", "In our tests the cohesive energies of 22 transition metals missed by 0.4 eV per atom on average, and a compound carries its elements' errors in proportion.", "The states at the Fermi level are averaged over about 0.1 eV.", "A label such as Y1 counts that element's sites, in the structure's order.", "The formation energy is relative to hcp Y (ferromagnetic in r²SCAN, unlike the real metal; the moments lower that metal by about 40 meV per Y atom), ferromagnetic fcc Ni and fcc Ir.", "Our list of phases has no other structure of this formula, so none was compared."], "structure": {"cell": {"a": 3.882, "b": 4.064, "c": 10.399}, "sites": [["Y", "1a", 0, 0, 0], ["Y", "1b", 0, 0.5, 0.2845], ["Y", "1c", 0.5, 0, 0.503], ["Y", "1d", 0.5, 0.5, 0.7844], ["Ni", "1a", 0, 0, 0.7062], ["Ni", "1b", 0, 0.5, 0.5769], ["Ni", "1c", 0.5, 0, 0.2202], ["Ir", "1d", 0.5, 0.5, 0.0696]], "relaxed_in": "r²SCAN", "before_relaxation": {"source": "a calculated one from the Alexandria database", "space_group": "Pmm2", "cell": {"a": 3.832, "b": 4.164, "c": 10.413}, "sites": [["Y", "1a", 0, 0, 0], ["Y", "1b", 0, 0.5, 0.2846], ["Y", "1c", 0.5, 0, 0.5039], ["Y", "1d", 0.5, 0.5, 0.784], ["Ni", "1a", 0, 0, 0.7085], ["Ni", "1b", 0, 0.5, 0.5741], ["Ni", "1c", 0.5, 0, 0.222], ["Ir", "1d", 0.5, 0.5, 0.0681]]}}, "values": {"formation_energy_eV_per_atom": -0.509, "energy_above_hull_meV_per_atom": 17, "cohesive_energy_eV_per_atom": 5.2, "band_gap_eV": 0.0, "states_at_fermi_level_per_eV_per_atom": 0.7, "unenhanced_sommerfeld_coefficient_mJ_per_K2_per_mol_of_atoms": 1.66, "density_g_per_cm3": 7.33, "volume_Å3_per_atom": 20.51, "magnetic_order": "none", "formation_energy_with_spin_orbit_eV_per_atom": -0.503, "band_gap_with_spin_orbit_eV": 0.0, "states_at_fermi_level_with_spin_orbit_per_eV_per_atom": 0.71, "dimensions_of_bonding": 3, "is_polar": true, "nearest_neighbours_Å": {"Ni–Ni": 2.44, "Ni–Ir": 2.57, "Y–Ni": 2.87, "Y–Ir": 2.9}, "neighbours": {"Y1": "4 Ir at 2.90 Å, 3 Ni (2 at 3.00 and 1 at 3.06 Å) and 6 Y (2 at 3.59 and 4 at 3.60 Å)", "Y2": "5 Ni (4 at 2.89 and 1 at 3.04 Å), 2 Ir at 2.96 Å and 6 Y (2 at 3.59 and 4 at 3.61 Å)", "Y3": "7 Ni (2 at 2.87, 4 at 2.91 and 1 at 2.94 Å) and 6 Y (2 at 3.56 and 4 at 3.61 Å)", "Y4": "6 Ni (2 at 2.90 and 4 at 2.93 Å), 1 Ir at 2.97 Å and 6 Y (2 at 3.56 and 4 at 3.60 Å)", "Ni1 and Ni2": "2 Ni at 2.44 Å (113° apart) and 7 Y at 2.87 to 3.06 Å", "Ni3": "2 Ir at 2.57 Å (105° apart) and 7 Y (4 at 2.89, 1 at 2.94 and 2 at 3.00 Å)", "Ir": "2 Ni at 2.57 Å (105° apart) and 7 Y (4 at 2.90, 2 at 2.96 and 1 at 2.97 Å)"}, "shortest_distances_of_other_pairs_Å": {"Ir–Ir": 3.88}, "lowest_mixture_of_other_formulas": [{"formula": "YNi", "space_group": "Pnma", "share_of_atoms": 0.436, "formation_energy_eV_per_atom": -0.374, "structure_is_from": "the Materials Project"}, {"formula": "Y5Ir3", "space_group": "P4/ncc", "share_of_atoms": 0.333, "formation_energy_eV_per_atom": -0.832, "structure_is_from": "the Materials Project"}, {"formula": "Y15Ni32", "space_group": "F-43m", "share_of_atoms": 0.23, "formation_energy_eV_per_atom": -0.371, "structure_is_from": "the Materials Project"}], "energy_above_that_mixture_meV_per_atom": 17}, "notes_on_the_results": {"notes": ["The relaxed crystal is itself among the listed phases, one from Alexandria.", "No lower state came from starting with parallel or opposed spins."]}, "run_times": {"relaxation_and_ground_state": ["The learned potential PET-OMat, first guess at the structure, which DFT may not use (8 atoms): 10 s on 4 vCPUs (Intel Xeon).", "r²SCAN single point, 10 runs (8 atoms): from 9 s (240 k-points, light settings) to 45 s (196 k-points, spin-polarised, light settings) on 4 vCPUs, summing to 4.0 min.", "r²SCAN single point, 2 runs (16 atoms, 120 k-points, spin-polarised, light settings): 25 to 32 s each on 16 vCPUs.", "r²SCAN relaxation (8 atoms, 240 k-points, 7 steps): 12 s on 16 vCPUs (AMD EPYC).", "r²SCAN relaxation (8 atoms, 528 k-points, 6 steps): 80 s on 4 vCPUs (Intel Xeon 6975P-C).", "r²SCAN single point with band energies (8 atoms, 288 k-points, bands at 249 k-points): 42 s on 4 vCPUs (Intel Xeon 6975P-C).", "r²SCAN single point with density of states (8 atoms, 120 k-points, 960-point k-mesh for the density of states): 37 s on 4 vCPUs (Intel Xeon).", "r²SCAN+SOC single point with density of states (8 atoms, 120 k-points, 960-point k-mesh for the density of states): 44 s on 16 vCPUs (Intel Xeon).", "Together these used 57 vCPU-minutes."]}}